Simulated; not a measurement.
{"formula": "CsSiB3O7", "space_group": "Pna2_1", "property": "Pockels effect", "method": {"name": "r²SCAN perturbation theory for χ⁽²⁾, the Raman tensors, the Born charges and the vibrations at Γ, in a clamped cell at 0 K and at low optical frequency", "program": "The DFT code, with our own scripts for combining those by Veithen, Gonze and Ghosez's formula", "known_error": "In our tests on ten bulk crystals with gaps over 1.5 eV in r²SCAN, a main entry was typically 16% from the measured one and 0.6 to 1.3 times it, but three or four times off against films of AlN and GaN, and other entries were rougher."}, "notes": ["r is in Voigt's notation, with x, y and z along a, b and c. Symmetry gives the entries that aren't listed, and all change sign in the inverted crystal.", "Each largest value is over all polarisations of the light and directions of the field. The field's sense, which isn't given, is the one that makes r positive, and its parts' signs follow that.", "A field E changes the refractive index n by −n³rE/2.", "The remaining notes are on the crystal's structure and ground state.", "The gap in r²SCAN is typically 20 to 30% too narrow, by our tests."], "values": {"largest_r_pm_per_V": 1.03, "largest_n3r_pm_per_V": 4.05, "largest_n3r_over_the_permittivity_along_the_field_pm_per_V": 0.78, "of_the_largest_r": {"light_polarised": "along c", "field": "along c", "electrons_part_pm_per_V": 0.52, "ions_part_pm_per_V": 0.51, "clamped_permittivity_along_the_field": 5.18, "vibrations_that_give_most": [{"frequency_cm-1": 89, "part_pm_per_V": 0.41, "kinetic_energy": "49% on O, 32% on Cs and 12% on Si"}]}, "r_pm_per_V": {"r33": -1.03, "r23": 0.88, "r42": 0.67, "r51": 0.51, "r13": 0.51}, "electrons_parts_pm_per_V": {"r33": -0.52, "r23": 0.41, "r42": 0.4, "r51": 0.15, "r13": 0.16}, "ions_parts_pm_per_V": {"r33": -0.51, "r23": 0.47, "r42": 0.27, "r51": 0.36, "r13": 0.34}, "refractive_indices_for_light_polarised": {"along a": 1.526, "along b": 1.552, "along c": 1.577}}, "structure": {"cell": {"a": 9.286, "b": 10.051, "c": 6.953}, "sites": [["Cs", "4a", 0.0094, 0.181, 0], ["Si", "4a", 0.2347, 0.3874, 0.4859], ["B", "4a", 0.0423, 0.7084, 0.9571], ["B", "4a", 0.1608, 0.5527, 0.1867], ["B", "4a", 0.178, 0.5068, 0.8496], ["O", "4a", 0.0811, 0.6615, 0.151], ["O", "4a", 0.0953, 0.6127, 0.8083], ["O", "4a", 0.1073, 0.8385, 0.9222], ["O", "4a", 0.1133, 0.2777, 0.441], ["O", "4a", 0.2009, 0.5272, 0.3727], ["O", "4a", 0.2073, 0.47, 0.0395], ["O", "4a", 0.2407, 0.4266, 0.7144]], "relaxed_in": "r²SCAN", "starting_structure": "a measured one from the Crystallography Open Database"}, "ground_state": {"method": "r²SCAN", "program": "dft", "energy_above_hull_meV_per_atom": 0, "magnetic_order": "none"}, "notes_on_the_results": {"notes": ["The electrons' response keeps r²SCAN's own gap, which is about 6.2 eV on its k-mesh, though a mesh can miss the band edges. The cell is clamped, as above its acoustic resonances, so the part that a piezoelectric strain adds is left out.", "The product n³r is largest for about the same light and field as r.", "The ratio of n³r to the clamped permittivity along the field is largest for about the same light and field as r."]}, "run_times": {"this_property": ["r²SCAN DFPT Raman tensors and χ⁽²⁾ with their ground state (48 atoms, 12 k-points, further k-points of its own for the field's response): 6.1 min on 16 vCPUs (Intel Xeon).", "r²SCAN DFPT Γ-point phonons, permittivity and Born charges with their ground state (48 atoms, 16 k-points, further k-points of its own for the field's response): 10 min on 16 vCPUs (Intel Xeon).", "Together these used 4.3 vCPU-hours."]}}